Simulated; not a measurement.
{"formula": "TaNiRh2", "space_group": "P4/mmm", "property": "plasma frequency and Fermi velocity", "method": {"name": "r²SCAN", "program": "The DFT code and BoltzTraP2 26.3.1", "known_error": "In our tests on 28 metals, its plasma frequencies missed the measured ones by 13% in the median and were mostly too high, most of all in the magnets Fe and FeSn, at 1.7 and 2.6 times the measured."}, "notes": ["BoltzTraP2 interpolated the bands from 322 irreducible k-points. The sums over the Fermi surface are at 300 K, without spin–orbit coupling. The plasma frequency is Drude's, unscreened. All electrons are taken to have one mean free path λ, which isn't calculated. Correlations that make electrons heavier are left out.", "These are the figures of the magnetic order that is given, and can change much with that order.", "The remaining notes are on the crystal's structure and ground state.", "r²SCAN can give a metal moments that are too large, or that the real one lacks, and can choose the wrong order."], "values": {"plasma_frequency_eV": 4.23, "rms_fermi_velocity_1e5_m_per_s": 5.03, "resistivity_times_mean_free_path_1e-16_ohm_m2": 15.4, "lowest_plasma_frequency_eV": 3.72, "highest_plasma_frequency_eV": 4.46, "resistivity_times_mean_free_path_along_best_axis_1e-16_ohm_m2": 13.8, "resistivity_times_mean_free_path_along_worst_axis_1e-16_ohm_m2": 19.9, "spin_polarisation_of_current_percent": -26}, "structure": {"cell": {"a": 3.861, "c": 3.682}, "sites": [["Ta", "1a", 0, 0, 0], ["Ni", "1c", 0.5, 0.5, 0], ["Rh", "2e", 0, 0.5, 0.5]], "relaxed_in": "r²SCAN", "starting_structure": "a calculated one from the Alexandria database"}, "ground_state": {"method": "r²SCAN", "program": "dft", "energy_above_hull_meV_per_atom": 0, "magnetic_order": "ferromagnetic"}, "notes_on_the_results": {"notes": ["The plasma frequency is 4.46 eV in the ab plane and 3.72 along c, with a root mean square of 4.23.", "The resistivity times λ is 13.8 × 10⁻¹⁶ Ω m² in the ab plane and 19.9 along c, with a harmonic mean of 15.4.", "The mean plasma frequency is 2.57 eV for the majority spin and 3.36 eV for the minority spin, which add in squares. In these sums the two spins have 0.08 and 0.29 states per eV and atom, with root-mean-square velocities of 6.40 and 4.55 × 10⁵ m/s. With one relaxation time, the current's spin polarisation is 26%, in favour of the minority spin."]}, "run_times": {"this_property": ["r²SCAN single point with band energies, 3 runs (4 atoms, 4,050 k-points, spin-polarised): from 8 s (bands at 322 k-points) to 15 s (bands at 320 k-points) on 16 vCPUs (AMD EPYC), summing to 36 s.", "BoltzTraP2, band interpolation and Boltzmann transport, 2 runs (4 atoms, 13 bands): 13 s (135 irreducible k-points) and 16 s (322 irreducible k-points) on 4 vCPUs (AMD EPYC).", "Together these used 12 vCPU-minutes."]}}